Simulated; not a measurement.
{"series": "dissociative adsorption, as the crystal changes (reaction: AsH₃(g) → AsH₂* + H*; face: (000-1)-2×2 with metal adatoms; cover of the other sites: none; site: an adatom and the nearest rest atom)", "what_changes": "the crystal", "about": "These values are gathered from the members' own records, and the series may have further members that aren't given here. A pair of members is compared in the methods that have both. The methods disagree on it if two put it in opposite orders, each by more than any stated margin, and it's otherwise too close to tell if one is within that margin. Signs are counted likewise. A percentage is null where the mean size is within the margin. Agreement between methods doesn't show that they're right.", "quantities": [{"quantity": "the adsorption energy, in eV", "methods_and_checks": ["Plane-wave PAW DFT on slabs in the DFT code, with no zero-point terms. A learned potential proposed the structures, r²SCAN+rVV10 converged them, and any other method is a single point on those. This sort of step missed our check against measurements. Against 3 measured activation energies of hydrides' and HCl's sticking on Si(001) and Ge(001), with zero-point terms added and the lowest of our mechanisms for each, r²SCAN+rVV10 was off by 0.33 eV on average (98% of their mean size), and too low in each. On the same structures the error was 0.26 eV (77%) in HSE06-D3(BJ), 0.21 eV (62%) in rev-vdW-DF2, 0.19 eV (57%) in RPBE. An apparent activation energy of sticking is only a rough measure of the saddle's energy from the gas. RPBE has no dispersion term, so can put a state that dispersion binds, as it does a large adsorbed molecule, far too high. The methods' agreement is therefore also counted without it."], "members": [{"member": "AlN, at an adatom and the nearest rest atom (bare Al and bare N)", "r²SCAN+rVV10": -0.93, "HSE06-D3(BJ)": -1.07, "rev-vdW-DF2": -0.77, "RPBE": -0.53, "ωB97M-V": -0.9}, {"member": "GaN, at an adatom and the nearest rest atom (bare Ga and bare N)", "r²SCAN+rVV10": -0.78, "HSE06-D3(BJ)": -0.91, "rev-vdW-DF2": -0.57, "RPBE": -0.29}], "agreement": {"margin": 0.03, "all methods but RPBE": {"on_each_member's_sign": {"agree": 2, "disagree": 0}, "on_each_pair's_order": {"agree": 1, "disagree": 0}}, "all methods": {"on_each_member's_sign": {"agree": 2, "disagree": 0}, "on_each_pair's_order": {"agree": 1, "disagree": 0}}, "HSE06-D3(BJ) against r²SCAN+rVV10": {"on_each_member's_sign": {"agree": 2, "disagree": 0}, "on_each_pair's_order": {"agree": 1, "disagree": 0}, "mean_difference": -0.135, "mean_absolute_difference_as_percent_of_the_mean_size": 15.8, "mean_absolute_difference_in_changes_between_members_as_percent_of_their_mean_size": 6.7}, "rev-vdW-DF2 against r²SCAN+rVV10": {"on_each_member's_sign": {"agree": 2, "disagree": 0}, "on_each_pair's_order": {"agree": 1, "disagree": 0}, "mean_difference": 0.185, "mean_absolute_difference_as_percent_of_the_mean_size": 21.6, "mean_absolute_difference_in_changes_between_members_as_percent_of_their_mean_size": 33.3}, "RPBE against r²SCAN+rVV10": {"on_each_member's_sign": {"agree": 2, "disagree": 0}, "on_each_pair's_order": {"agree": 1, "disagree": 0}, "mean_difference": 0.445, "mean_absolute_difference_as_percent_of_the_mean_size": 52.0, "mean_absolute_difference_in_changes_between_members_as_percent_of_their_mean_size": 60.0}}}, {"quantity": "the reaction energy, in eV", "methods_and_checks": ["Plane-wave PAW DFT on slabs in the DFT code, with no zero-point terms. A learned potential proposed the structures, r²SCAN+rVV10 converged them, and any other method is a single point on those. This sort of step missed our check against measurements. Against 3 measured activation energies of hydrides' and HCl's sticking on Si(001) and Ge(001), with zero-point terms added and the lowest of our mechanisms for each, r²SCAN+rVV10 was off by 0.33 eV on average (98% of their mean size), and too low in each. On the same structures the error was 0.26 eV (77%) in HSE06-D3(BJ), 0.21 eV (62%) in rev-vdW-DF2, 0.19 eV (57%) in RPBE. An apparent activation energy of sticking is only a rough measure of the saddle's energy from the gas. RPBE has no dispersion term, so can put a state that dispersion binds, as it does a large adsorbed molecule, far too high. The methods' agreement is therefore also counted without it."], "members": [{"member": "AlN, at an adatom and the nearest rest atom (bare Al and bare N)", "r²SCAN+rVV10": -3.14, "HSE06-D3(BJ)": -3.39, "rev-vdW-DF2": -2.92, "RPBE": -2.74, "ωB97M-V": -3.23}, {"member": "GaN, at an adatom and the nearest rest atom (bare Ga and bare N)", "r²SCAN+rVV10": -3.42, "HSE06-D3(BJ)": -3.71, "rev-vdW-DF2": -3.17, "RPBE": -2.94}], "agreement": {"margin": 0.03, "all methods but RPBE": {"on_each_member's_sign": {"agree": 2, "disagree": 0}, "on_each_pair's_order": {"agree": 1, "disagree": 0}}, "all methods": {"on_each_member's_sign": {"agree": 2, "disagree": 0}, "on_each_pair's_order": {"agree": 1, "disagree": 0}}, "HSE06-D3(BJ) against r²SCAN+rVV10": {"on_each_member's_sign": {"agree": 2, "disagree": 0}, "on_each_pair's_order": {"agree": 1, "disagree": 0}, "mean_difference": -0.27, "mean_absolute_difference_as_percent_of_the_mean_size": 8.2, "mean_absolute_difference_in_changes_between_members_as_percent_of_their_mean_size": 14.3}, "rev-vdW-DF2 against r²SCAN+rVV10": {"on_each_member's_sign": {"agree": 2, "disagree": 0}, "on_each_pair's_order": {"agree": 1, "disagree": 0}, "mean_difference": 0.235, "mean_absolute_difference_as_percent_of_the_mean_size": 7.2, "mean_absolute_difference_in_changes_between_members_as_percent_of_their_mean_size": 10.7}, "RPBE against r²SCAN+rVV10": {"on_each_member's_sign": {"agree": 2, "disagree": 0}, "on_each_pair's_order": {"agree": 1, "disagree": 0}, "mean_difference": 0.44, "mean_absolute_difference_as_percent_of_the_mean_size": 13.4, "mean_absolute_difference_in_changes_between_members_as_percent_of_their_mean_size": 28.6}}}]}